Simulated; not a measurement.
{"fragment": "Al(CH3CH(CH2)CH3)", "formula": "AlC4H9", "covered_by": "Al*, 16 in the cell, or 13.8 a nm²", "abbreviations": {"CH3CH(CH2)CH3": "isobutyl, C4H9"}, "face": "Al₃Sc(111)", "about": "Part of a network of reactions for the thermal atomic layer deposition of Al3Sc on itself. The slab was cut from the crystal at rev-vdW-DF2's lattice (a = 4.094 Å), and is 7.3 Å thick, with its lowest 50% of atoms held and Al and Sc outermost. In rev-vdW-DF2 it had the lowest surface energy of 9 endings of 5 low-index faces that aren't polar, each in its smallest cell, at chemical potentials midway between those of the film's equilibria with its two neighbouring solids. In rev-vdW-DF2's tests of this slab with Cl, CO and an adatom, a finer k-mesh than the energies' moved an energy of adsorption by up to 0.03 eV (2.3%), a wider cell (where the site was the same) by 0.04 eV (2.8%), and more held layers by 0.11 eV (7.6%), where the percentages are of those energies' mean size.", "method": "Plane-wave PAW DFT in our DFT code. rev-vdW-DF2 made the structures and vibrations, from starts that learned potentials proposed, and r²SCAN+rVV10, optB88-vdW and RPBE are single points on those structures. optB88-vdW is close kin to rev-vdW-DF2, so their agreement shows little. RPBE has no dispersion, so it binds large fragments too weakly, to the slab and to each other. A star marks what is adsorbed. Energies are electronic, with no zero-point energy unless they say so. PET-MAD ran with D3 dispersion. The slab is Al48Sc16, with its lowest 32 atoms held, in a cell of 1.16 nm² by 30 Å, with a dipole correction. Its k-mesh is 2×2 shifted for structures and 3×3 shifted for energies, which are extrapolated from a Gaussian smearing of 0.2 eV. Each energy had a search for lower electronic states. rev-vdW-DF2's also tested for a magnet, and the other methods have spin only where it found one. In a bond or a structure the slab's atoms are marked (s) and the layer's (l), and z is from the slab's highest atom under the layer alone. Atoms count as bonded within 1.22 times the sum of their covalent radii plus 0.1 Å, and hollows of different stacking aren't told apart. Wavenumbers are with the slab held still, so by the reduced mass the stretch of a bond to one of its atoms is too low, by up to about half where that atom is much the lighter. The layer is held still too, so the stretch of a heavy atom's bond to one of its light atoms can be several times too low. The layer serves as the surface. Its atoms stay near their places in the lowest arrangement found in which all touch the slab, and none of the slab's moves by over about 1.8 Å. Each energy is taken against that layer alone. Whatever the equation names is added to the whole layer. Whether such a layer would form, or last at a process's temperature, isn't tested here.", "the_layer_alone_in_rev-vdW-DF2": {"copies_by_their_bonds": {"Al to 2 Al and 1 Sc": 12, "Al to 3 Al": 4}, "contacts_of_bonding_length_between_copies": {"Al–Al": 48}}, "known_errors": ["Against 9 binding energies of H, O and small molecules on Ru, Rh and Ir, derived from measurements, the mean absolute error was 0.33 eV (29% of the mean size) in rev-vdW-DF2, 0.49 (43%) in r²SCAN+rVV10, 0.33 (29%) in optB88-vdW and 0.29 (25%) in RPBE. In rev-vdW-DF2, all of them were too strong. RPBE's error is mostly that of NH₃ and two alkanes, which it binds too weakly or not at all. In rev-vdW-DF2, 7 differences between them of over 0.2 eV (0.61 on average) were 25% off, and 100% had the right sign. So rev-vdW-DF2 missed our pass mark (0.2 eV and 25%, with differences under 50% off and 85% right in sign). Trends between faces are barely tested. No measured case had a halogen, a precursor or a large ligand, or was on Mo or a compound.", "In all 26 whole reactions that were checked against tabulated enthalpies (of metal halides, carbonyls and RuO₄), all four methods put the way from the gaseous precursor to the film too far uphill, by a mean 1.6 to 1.9 eV a molecule (47% to 57% of the mean size). Their spread doesn't show this error, and how it's shared among the steps is unknown.", "That check is of clean faces. Among spectators only two values were checked, water's binding among O on Ru and CO's barrier to burning among O on Rh (with 0.44 of a layer, against the measured 0.5), and the mean absolute error was 0.18 eV (20% of the mean size) in rev-vdW-DF2, 0.33 (37%) in r²SCAN+rVV10, 0.18 (21%) in optB88-vdW and 0.27 (30%) in RPBE. These are too few for a pass.", "A lower arrangement may exist. A fragment that is no step's reactant has seldom had such a start.", "Of 161 random states and tops on covered faces, a search twice as long from another seed found one lower by over 0.1 eV for 29 (18%), by 1.12 eV at most, and only a higher one for 25. It found one for 1 of the 2 that had none.", "In 14 random cases with no spin in the narrower cells, VASP's r²SCAN+rVV10 gave the saddles' heights over their two ends within 0.008 eV of this program's on average (1.0% of their mean size), and 0.04 eV at worst."], "search": "The learned potential PET-MAD relaxed 112 starts, and then 96 changes to the lowest. Another learned potential relaxed the lowest again, with more starts. DFT relaxed 5 of the proposed structures.", "reaction": "Al(solid) + 4 CH4(g) → Al(CH3CH(CH2)CH3)* + 3.5 H2(g)", "its_energy_eV": {"covered": {"rev-vdW-DF2": 2.1, "r²SCAN+rVV10": 2.47, "optB88-vdW": 1.93, "RPBE": 3.12, "range": "1.19 eV, 49% of their mean size (0.54 eV without RPBE)", "signs": "agree"}, "clean": {"rev-vdW-DF2": 1.82, "r²SCAN+rVV10": 2.05, "optB88-vdW": 1.67, "RPBE": 2.89}}, "rise_from_the_clean_face_eV": {"rev-vdW-DF2": 0.28, "r²SCAN+rVV10": 0.41, "optB88-vdW": 0.26, "RPBE": 0.23, "range": "0.18 eV, 61% of their mean size (0.15 eV without RPBE)", "signs": "agree"}, "in_rev-vdW-DF2": {"bonded": "Al to 3 Al", "bonded_on_the_clean_face": "Al to 3 Al", "bonds_to_the_slab_Å": {"Al1–Al(l)": [2.59, 2.6, 2.61]}, "own_bonds_Å": {"Al1–C2": 1.99, "C2–C5": 1.54, "C5–C7": 1.53, "C5–C11": 1.53}, "bader_charge_e": 0.54, "bader_charges_e": {"Al1": 1.23, "C2": -0.66, "C5": 0.09, "C7": 0.02, "C11": 0.02}, "work_function_eV": {"the_layer_alone": 4.29, "with_it": 4.1}, "wavenumbers_cm-1": "24 43 51 91 94 164 175 217 236 265 343 363 480 587 647 785 897 940 943 994 999 1146 1160 1177 1283 1312 1347 1363 1390 1425 1434 1441 1452 2871 2902 2911 2913 2954 2971 2976 2999 3000", "structure_Å": "Al1 0.00 0.00 4.20; C2 0.03 0.01 6.19; H3 1.05 0.31 6.49; H4 -0.10 -1.04 6.51; C5 -1.01 0.91 6.88; H6 -0.88 0.79 7.98; C7 -0.79 2.39 6.56; H8 -0.94 2.58 5.49; H9 -1.49 3.03 7.12; H10 0.24 2.71 6.81; C11 -2.44 0.49 6.54; H12 -3.18 1.09 7.09; H13 -2.62 -0.57 6.77; H14 -2.64 0.63 5.46; Al(l) 0.01 1.83 2.36; Al(l) 1.63 -0.98 2.42; Al(l) -1.59 -0.96 2.38"}, "run_times": ["a search for a fragment's layers with the learned potential PET-MAD (84 atoms): 1,716 s on 16 vCPUs (AMD EPYC).", "anneals by molecular dynamics, and relaxations with a learned potential, and not DFT (80 atoms): 52 s on one shared H100.", "relaxations with a learned potential, and not DFT, 2 runs (80 to 94 atoms): 1 to 28 s each on one shared H100.", "rev-vdW-DF2 relaxation of a slab in our DFT code, 9 runs (80 to 94 atoms): 39 to 883 s each on 16 vCPUs (AMD EPYC, Intel Xeon).", "rev-vdW-DF2 single point on a slab in our DFT code, with a search for lower electronic states, 4 runs (80 to 94 atoms): 19 to 259 s each on 16 vCPUs (AMD EPYC).", "a search for a fragment's poses with the learned potential PET-MAD (94 atoms): 902 s on 16 vCPUs (Intel Xeon).", "r²SCAN+rVV10 single point on a slab in our DFT code, with a search for lower electronic states, 2 runs (80 to 94 atoms): 106 to 161 s each on 16 vCPUs (AMD EPYC, Intel Xeon).", "optB88-vdW single point on a slab in our DFT code, with a search for lower electronic states, 2 runs (80 to 94 atoms): 71 to 89 s each on 16 vCPUs (Intel Xeon).", "RPBE single point on a slab in our DFT code, with a search for lower electronic states, 2 runs (80 to 94 atoms): 71 to 91 s each on 16 vCPUs (Intel Xeon).", "rev-vdW-DF2 force constants of an adsorbate by finite differences in our DFT code, 3 runs (94 atoms): 378 to 1,179 s each on 16 vCPUs (AMD EPYC, Intel Xeon)."]}